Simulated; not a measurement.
{"formula": "La2CoPtO6", "space_group": "P2_1/c", "property": "surface energy and band edges", "of": {"face": "(0 0 1)", "terminations": ["half a plane of O, with CoPt at 0.37 Å beneath it as cut", "half a plane of O, with La2O2 at 1.61 Å beneath it as cut"]}, "method": {"name": "r²SCAN+U (U = 2.3 eV on Co) on a slab", "program": "dft"}, "notes": ["The cut leaves half of one plane on each side, and a face that ends in a whole plane can have very different values.", "The cut breaks 15.7 La–O (2.42 to 2.80 Å), 6.3 Co–O (2.06 to 2.09 Å) and 6.3 Pt–O (2.03 Å) bonds per nm², for the two new faces together.", "The slab's two sides differ, so its energy and stress are their means, and any pair of numbers is in the order of the terminations.", "In the slab, the orbitals that have a U started from the crystal's own filling. The free atoms were slightly shaken. The outer ions' other fillings weren't searched, and one may lie lower.", "The slab is bare and stoichiometric. A learned potential (PET-OMat) chose its cut and starting positions, from which r²SCAN+U relaxed it, with its middle held.", "The values leave out spin–orbit coupling.", "The remaining notes are on the crystal's structure and ground state.", "In our tests on oxides, the gap in r²SCAN with a U missed measured ones by 0.5 eV on average, and was about as often too wide as too narrow.", "r²SCAN+U can choose the wrong magnetic order, or give one to a crystal that really has none."], "caution": "Some of these results are doubtful; see the notes after them.", "structure": {"cell": {"a": 5.576, "b": 5.719, "c": 9.688, "beta": 125.13}, "sites": [["La", "4e", 0.2385, 0.0482, 0.7501], ["Co", "2a", 0, 0, 0], ["Pt", "2d", 0.5, 0, 0.5], ["O", "4e", 0.1611, 0.2022, 0.4543], ["O", "4e", 0.251, 0.7105, 0.4518], ["O", "4e", 0.3403, 0.024, 0.2521]], "relaxed_in": "r²SCAN+U (U = 2.3 eV on Co)", "starting_structure": "a calculated one from the Open Quantum Materials Database", "slab": {"atoms": 80, "thickness_A": 15.8, "surface_cell": {"a": 5.72, "b": 11.15, "gamma": 90.0}}}, "values": {"mean_surface_energy_J_per_m2": null, "ionisation_energy_eV": null, "electron_affinity_eV": null}, "ground_state": {"method": "r²SCAN+U", "program": "dft", "energy_above_hull_meV_per_atom": 0, "magnetic_order": "antiferromagnetic"}, "notes_on_the_results": {"notes": ["The slab, or the cell that it's set against, may not have kept the crystal's state of spins and orbitals, since the slab has under a quarter of that cell's gap. So its figures are unreliable, and none is given as a value."], "on_the_method": {"known_error": "None applies, since it gives no value."}}, "run_times": {"this_property": ["The learned potential PET-OMat, first guess at the structure, which DFT may not use (40 atoms): 12 s on 4 vCPUs (AMD EPYC).", "The learned potential PET-OMat, screening and relaxations of candidate slabs, 5 runs: from 1.9 min (at most 96 atoms, 1 face) to 9.7 min (at most 200 atoms, 9 faces) on 16 vCPUs (AMD EPYC), summing to 19 min.", "r²SCAN+U relaxation in a fixed cell, 6 runs (spin-polarised): from 2.3 min (40 atoms, 32 k-points, 5 steps) to 8.7 min (80 atoms, 6 k-points, cell with vacuum, 7 steps) on 16 vCPUs, summing to 32 min.", "r²SCAN+U single point, 12 runs (spin-polarised): from 26 s (40 atoms, 40 k-points) to 15 min (120 atoms, 8 k-points, cell with vacuum) on 16 vCPUs (AMD EPYC), summing to 46 min.", "r²SCAN+U single point (120 atoms, 50 k-points, spin-polarised, cell with vacuum): 33 min on 32 vCPUs (Intel Xeon).", "r²SCAN+U single point with band energies (40 atoms, 18 k-points, bands at 1 k-point, spin-polarised): 17 s on 16 vCPUs (AMD EPYC).", "HSE06 single point with band energies (40 atoms, 18 k-points, bands at 2 k-points, spin-polarised): 2.7 min on 32 vCPUs (AMD EPYC).", "Together these used 45 vCPU-hours.", "These runs were for 4 cuts of its faces together."]}}